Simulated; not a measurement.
{"formula": "BaThWN4", "space_group": "P2_1/m", "property": "refractive index and optical absorption", "method": {"name": "r²SCAN by independent particles, moved to HSE06's gap, without excitons, local fields, phonons or spin–orbit coupling", "program": "dft", "known_error": "In our tests on 54 crystals with direct gaps over 1.2 eV, it missed the refractive index measured below the gap by 3% on average, while Abbe numbers were about a quarter too high, and absorption near the edge was often only half the measured."}, "notes": ["If p, d or f levels of W form a band edge, spin–orbit coupling mixes them, which can brighten a weak or forbidden transition, though not one that parity forbids, and can shrink the spread between polarisations.", "The onsets share the error of HSE06's gap. In our tests on 150 semiconductors to which it gave 1 to 4 eV, HSE06 missed the measured gap by 0.3 eV on average, and was up to about 1 eV too narrow in ionic ones.", "Coordinates of k are in the reciprocal axes of the conventional cell.", "The remaining notes are on the crystal's structure and ground state.", "The gap in r²SCAN is typically 20 to 30% too narrow, by our tests."], "structure": {"cell": {"a": 6.193, "b": 6.023, "c": 7.504, "beta": 107.16}, "sites": [["Ba", "2e", 0.2041, 0.25, 0.4229], ["Th", "2e", 0.2917, 0.25, 0.9494], ["W", "2e", 0.7534, 0.25, 0.8293], ["N", "2e", 0.9477, 0.25, 0.6802], ["N", "2e", 0.953, 0.25, 0.0631], ["N", "4f", 0.4464, 0.5103, 0.1926]], "relaxed_in": "r²SCAN", "starting_structure": "a calculated one from the Alexandria database"}, "values": {"refractive_index_at_long_wavelengths": 2.36, "electronic_permittivity": 5.59, "refractive_index_at_589_nm": 2.48, "refractive_index_at_589_nm_by_polarisation": {"nearly perpendicular to the ab plane": 2.41, "along b": 2.42, "at 5° from a": 2.6}, "birefringence_at_long_wavelengths": 0.159, "birefringence_at_589_nm": 0.192, "abbe_number": 16, "onset_of_direct_absorption_at_1_per_μm_eV": 3.42, "onset_above_band_gap_eV": 0.05, "onset_of_direct_absorption_at_10_per_μm_eV": 3.85, "direct_absorption_at_589_nm_per_μm": 0, "efficiency_of_an_ideal_solar_cell_0.5_μm_thick_by_direct_absorption_percent": 1.6}, "ground_state": {"method": "r²SCAN", "program": "dft", "energy_above_hull_meV_per_atom": 41, "magnetic_order": "none"}, "notes_on_the_results": {"notes": ["Every transition is moved up by 0.66 eV, which makes the least direct gap 3.37 eV, as in HSE06. That is also its band gap.", "The transition across r²SCAN's least direct gap, at a point near k = (0.48, 0, −0.13), is weak: its Kane energy 2|p|²/m is 0.25 eV, as a mean over polarisations. The first transition at that point whose mean Kane energy is 1 eV or more lies 1.78 eV higher.", "Some polarisation reaches 1 per μm at 3.37 eV, and at 3.65 eV all of them do, a spread of 0.28 eV. The first polarisation lies along b and the last at 32° from a, 90° apart.", "Up to 10 eV, the mean ε₂, smoothed by 0.1 eV, has peaks of 6.7 at 5.3 eV and 6.7 at 6.9 eV."]}, "run_times": {"this_property": ["HSE06 single point with band energies (14 atoms, 36 k-points, bands at 10 k-points): 26 s on 16 vCPUs (Intel Xeon).", "r²SCAN single point with independent-particle optics (14 atoms, 60 k-points, 30-point k-mesh for the optics, 153 bands, k·p interpolation between the k-points): 54 s on 4 vCPUs (Intel Xeon).", "r²SCAN single point with independent-particle optics (14 atoms, 60 k-points, 1 k-point for the optics, 70 empty bands): 27 s on 4 vCPUs (Intel Xeon).", "Together these used 12 vCPU-minutes."]}}